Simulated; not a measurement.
{"formula": "La2Ir4Ga3Al", "space_group": "P-4m2", "property": "electric field gradients and quadrupole couplings", "method": {"name": "r²SCAN", "program": "dft", "known_error": "These runs use's own PAW data, which differ from the ground state's."}, "notes": ["The gradients are for atoms at rest. Vzz is the tensor's principal value of largest size. A coupling is the size of eQVzz/h, for the isotope's tabulated quadrupole moment Q (Stone, IAEA, INDC(NDS)-0833, 2021). A site's number counts its element's sites in the structure's order.", "Spin–orbit coupling is left out, which can move the gradients at and beside Ir. In our tests it moved some heavy elements' by next to nothing, and Bi's in Bi₂Se₃ by over half."], "caution": "Some of these results are doubtful; see the notes after them.", "structure": {"cell": {"a": 4.286, "c": 10.291}, "sites": [["La", "2g", 0, 0.5, 0.2384], ["Ir", "1a", 0, 0, 0], ["Ir", "1b", 0.5, 0.5, 0], ["Ir", "2g", 0, 0.5, 0.6305], ["Ga", "1c", 0.5, 0.5, 0.5], ["Ga", "2g", 0, 0.5, 0.8764], ["Al", "1d", 0, 0, 0.5]], "relaxed_in": "r²SCAN", "starting_structure": "a calculated one from the Alexandria database"}, "values": {"sites": {"La": {"Vzz_1e21_V_per_m2": -0.27, "asymmetry": 0.93, "isotope": "139La", "quadrupole_coupling_size_MHz": 1.34, "highest_NQR_line_MHz": 0.262}, "Ir1": {"Vzz_1e21_V_per_m2": 30.3, "asymmetry": 0.0, "Vzz_axis": "along c", "isotope": "191Ir", "quadrupole_coupling_size_MHz": 598, "highest_NQR_line_MHz": 299}, "Ir2": {"Vzz_1e21_V_per_m2": 30.6, "asymmetry": 0.0, "Vzz_axis": "along c", "isotope": "191Ir", "quadrupole_coupling_size_MHz": 603, "highest_NQR_line_MHz": 302}, "Ir3": {"Vzz_1e21_V_per_m2": -16.2, "asymmetry": 0.06, "Vzz_axis": "along c (towards a neighbouring Ga)", "isotope": "191Ir", "quadrupole_coupling_size_MHz": 319, "highest_NQR_line_MHz": 160}, "Ga1": {"Vzz_1e21_V_per_m2": -0.07, "asymmetry": 0.0, "isotope": "69Ga", "quadrupole_coupling_size_MHz": 0.279, "highest_NQR_line_MHz": 0.139}, "Ga2": {"Vzz_1e21_V_per_m2": -3.18, "asymmetry": 0.01, "isotope": "69Ga", "quadrupole_coupling_size_MHz": 13.2, "highest_NQR_line_MHz": 6.58}, "Al": {"Vzz_1e21_V_per_m2": -0.31, "asymmetry": 0.0, "isotope": "27Al", "quadrupole_coupling_size_MHz": 1.11, "highest_NQR_line_MHz": 0.334}}}, "ground_state": {"method": "r²SCAN", "program": "dft", "energy_above_hull_meV_per_atom": 17, "magnetic_order": "none"}, "notes_on_the_results": {"notes": ["By Löwdin's projections in the DFT code, Ir1's d orbitals hold 8.09 electrons, and dxy + dx²−y² − (dxz + dyz)/2 − dz² is −0.16, with z along the axis of Vzz; Ir2's d orbitals hold 8.09 electrons, and dxy + dx²−y² − (dxz + dyz)/2 − dz² is −0.17, with z along the axis of Vzz; Ir3's d orbitals hold 8.22 electrons, and dxy + dx²−y² − (dxz + dyz)/2 − dz² is +0.03, with z along the axis of Vzz. These counts move charge from anions to cations, so they compare only between sites with like neighbours, and to about 0.03 electron. A positive imbalance makes Vzz more positive, but uneven p orbitals, which aren't counted, often outweigh it.", "The gradient at Ir1, Ir2 and Ir3 is less sure than the known error says.", "At La, Ga1, Ga2 and Al, a coarser mesh of k-points may change the gradient by up to a quarter, or by 0.04 × 10²¹ V/m² where it is small.", "Where the asymmetry is near 1, Vzz's sign and axis say little."]}, "run_times": {"this_property": ["r²SCAN single point with electric field gradients (10 atoms, 2,250 k-points): 4.7 min on 4 vCPUs (Intel Xeon).", "r²SCAN single point with electric field gradients on a coarser k-mesh as a check (10 atoms, 968 k-points): 2.2 min on 4 vCPUs (Intel Xeon).", "r²SCAN single point (10 atoms, 486 k-points): 46 s on 4 vCPUs (AMD EPYC).", "Together these used 31 vCPU-minutes."]}}